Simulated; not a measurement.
{"formula": "Bi2(CO3)3", "space_group": "I2_13", "property": "vacancy", "of": {"defect": "Bi vacancy", "charge": 0}, "method": {"name": "r²SCAN supercell, relaxed in a fixed cell", "program": "dft", "known_error": "In 25 pure metals the vacancy's energy was 0.3 eV from the measured one on average and up to 1.1 eV off, and five vacancies other than O's in compounds with a gap were 0.2 to 1.1 eV too low; no alloy or metallic compound was checked, and of magnetic compounds only two oxides, whose O vacancies were 0.3 and 0.9 eV too high."}, "notes": ["It is in a supercell of 112 atoms that repeats every 13.3 Å.", "In the compound the chemical potential of Bi is at most its element's, and wherever it is lower, the vacancy costs less by as much.", "Only the neutral defect was calculated, though in a crystal with a gap a charged one may cost less.", "The values leave out spin–orbit coupling.", "The remaining notes are on the crystal's structure and ground state.", "With spin–orbit coupling a gap in r²SCAN is usually too narrow, so it needn't be nearer the real one than the gap without."], "caution": "Some of these results are doubtful; see the notes after them.", "structure": {"cell": {"a": 9.42}, "sites": [["Bi", "8a", 0.0311, 0.0311, 0.0311], ["C", "12b", 0.3332, 0, 0.25], ["O", "12b", 0.4684, 0, 0.25], ["O", "24c", 0.0006, 0.1307, 0.2668]], "relaxed_in": "r²SCAN", "starting_structure": "a guess, made by putting other elements into another crystal's structure, and relaxing or resizing it with learned potentials"}, "values": {"formation_energy_with_its_atom_put_in_its_element_eV": 7.11, "the_same_with_no_atom_moved_eV": 9.33, "element_as": "rhombohedral Bi (space group R-3m)", "change_of_net_moment_muB": 1.0}, "ground_state": {"method": "r²SCAN", "program": "dft", "energy_above_hull_meV_per_atom": 0, "magnetic_order": "none"}, "notes_on_the_results": {"notes": ["Relaxing moves the nearest atoms: 9 O by between 0.07 Å inwards and 0.48 Å outwards. That counts only the distance from the site, and the whole move is up to 1.83 Å. The distances that shorten by 0.4 Å or more, to under 3.6 Å, are 1 O–O from 2.96 to 1.31 Å, 1 C–O from 3.37 to 2.35 Å, 1 C–O from 3.88 to 2.68 Å, 1 O–O from 3.07 to 2.58 Å, 1 C–O from 3.93 to 2.91 Å, 1 C–O from 3.47 to 2.91 Å and 21 more, which may include new bonds. Further out, 2 C and 2 O move by 0.7 to 3.1 Å.", "The crystal's gap in r²SCAN is 4.38 eV, and the vacancy leaves 1.0 empty states in it, about 1.3 eV above the valence band.", "Many real oxides, nitrides and halides trap a hole on one or two anions beside a cation's vacancy, and a functional without exact exchange tends to spread it. So such a vacancy's empty levels may lie much deeper in the gap, and nothing here shows that it is a shallow acceptor.", "The vacancy is set against the supercell relaxed without it, which lies 0.04 eV under the undistorted crystal. One Bi lies 9.4 Å away, about as far as the supercell reaches, yet its bond to one O, which is 7.3 Å from the defect, goes from 2.52 to 2.68 Å. So the distortion may be that of the defect and its copies together, and a lone one's may differ. A learned potential (PET-OMat) gave DFT its first guess, and found no other low minimum by pushing the atoms around this vacancy. Seven further starting structures for DFT had a new bond between two of the vacancy's anions, or one anion moved into the empty site. One of the second kind gave the lowest form. Its lead over the other forms may include the crystal's own gain. Also relaxed: the same site from a starting structure with an anion in the empty site, 0.13 eV higher (its largest move is O's 2.62 Å and its shortest new contact is O–O at 1.31 Å); the same site from a starting structure with bonded anions, 0.69 eV higher (its largest move is O's 1.18 Å and its shortest new contact is O–O at 1.46 Å); the same site from a starting structure with an anion in the empty site, 0.99 eV higher (its largest move is O's 2.98 Å and its shortest new contact is O–O at 1.33 Å); the same site from a starting structure with bonded anions, 1.15 eV higher; the same site from a starting structure with bonded anions, 1.26 eV higher; the same site from its first guess, 1.27 eV higher.", "The remaining notes are on the crystal's structure and ground state.", "Without spin–orbit coupling, a wide gap in r²SCAN of an oxide of Bi is typically within about 10% of the measured edge of absorption."]}, "run_times": {"this_property": ["The learned potential PET-OMat, relaxations of a supercell with a vacancy (111 atoms, 1 defect position): 5.0 min on 16 vCPUs (Intel Xeon).", "r²SCAN relaxation in a fixed cell, 17 runs (4 k-points): from 57 s (111 atoms, 19 steps) to 3.7 min (111 atoms, 34 steps) on 16 vCPUs (AMD EPYC), summing to 35 min.", "r²SCAN single point, 24 runs: from 14 s (111 atoms, 4 k-points) to 78 s (111 atoms, 2×2×2 k-mesh, spin-polarised) on 16 vCPUs (AMD EPYC), summing to 16 min.", "r²SCAN single point, 2 runs (28 atoms): 10 s (16 k-points) and 12 s (32 k-points) on 4 vCPUs (AMD EPYC).", "Together these used 15 vCPU-hours.", "Its runs, timed or not, include those on the perfect crystal, but not any shared ones behind its element's energy."]}}